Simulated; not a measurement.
{"formula": "LaBO3", "space_group": "P2_1/m", "property": "spin–orbit splittings at the band edges", "method": {"name": "r²SCAN with spin–orbit coupling", "program": "dft", "known_error": "In our tests on 11 semiconductors with no atom heavier than tellurium, r²SCAN's split-off energies were typically 5% under the measured ones (in Carrier and Wei, arXiv:cond-mat/0403409), while its gaps are usually too narrow, and its spin splittings have had only one test against measurement (Sakano et al., arXiv:1205.3005)."}, "notes": ["The bands, and so the gap, were made self-consistent with spin–orbit coupling, with no atom moved.", "The crystal has an inversion, which with time reversal keeps every level twofold, so no band's spins are split.", "Coordinates of k are in the reciprocal axes of the conventional cell.", "The remaining notes are on the crystal's structure and ground state.", "A real form can lie above another if it is made at high pressure or temperature. DFT can also misrank two forms, as r²SCAN puts rutile above anatase, and hcp Co above bcc.", "The gap in r²SCAN is typically 20 to 30% too narrow, by our tests."], "values": {"r²SCAN_gap_without_the_coupling_eV": 4.74, "r²SCAN_gap_with_the_coupling_eV": 4.75, "valence_top_at": "zone-boundary point k = (0.5, 0, 0)", "conduction_bottom_at": "near k = (0.11, 0, −0.08)", "valence_spin_splitting_meV": 0, "valence_spin_splitting_coefficient_α_eV_Å": 0, "conduction_spin_splitting_meV": 0, "conduction_spin_splitting_coefficient_α_eV_Å": 0}, "structure": {"cell": {"a": 4.187, "b": 5.09, "c": 6.339, "beta": 107.86}, "sites": [["La", "2e", 0.1199, 0.25, 0.2756], ["B", "2e", 0.4973, 0.25, 0.753], ["O", "2e", 0.8263, 0.25, 0.8837], ["O", "4f", 0.3421, 0.0173, 0.6721]], "relaxed_in": "r²SCAN", "starting_structure": "a measured one from the Crystallography Open Database"}, "ground_state": {"method": "r²SCAN", "program": "dft", "energy_above_hull_meV_per_atom": 16, "magnetic_order": "none"}, "notes_on_the_results": {"notes": ["Without the coupling, neither edge is a threefold level that lies clear of the other bands, so no split-off energy is given.", "The remaining notes are on the crystal's structure and ground state.", "The crystal lies 16 meV per atom above another structure of this formula, a measured one (COD 2208746) in space group Pnma."]}, "run_times": {"this_property": ["r²SCAN+SOC single point with band energies (10 atoms, 72 k-points, with a search for the band edges): 37 s on 16 vCPUs (AMD EPYC)."]}}